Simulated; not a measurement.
{"formula": "CaMg3In9", "space_group": "C2/m", "property": "optical response and colour of a metal", "method": {"name": "r²SCAN", "program": "dft", "known_error": "In our tests on 21 metals, its reflectance near 633 nm missed the measured one by 4 percentage points in the median, but by 19 to 28 in copper, TiN and AuAl₂, and in an earlier test by 38 in VN."}, "notes": ["The spectrum is that of independent particles, without local fields or spin–orbit coupling. The free electrons' damping isn't calculated, but taken as 0.1 eV. The transitions between bands are smeared by 0.1 eV, and their lifetimes, which would smooth peaks and dips, are left out.", "A reflectance is a flat surface's at normal incidence, and the colour is that of its mirror reflection in daylight. They and ε are means over polarisations. The film is free-standing and has that mean ε, and the sunlight is AM1.5G. The sphere is far smaller than the wavelength, and a value for a range is a mean over photon energy.", "The lowest plasmon is taken as the first energy at which ε₁ rises through zero with an ε₂ under 2, or under 5 if that zero is sharp. The strongest peak of energy loss can lie far higher. Over 8 eV ε₁ often grazes zero, so the plasmon can be many eV wide, and another zero could have counted. Its energy hasn't been tested against measurement."], "structure": {"cell": {"a": 6.186, "b": 14.92, "c": 7.747, "beta": 112.42}, "sites": [["Ca", "2a", 0, 0, 0], ["Mg", "2d", 0, 0.5, 0.5], ["Mg", "4e", 0.25, 0.25, 0], ["In", "2c", 0, 0, 0.5], ["In", "8j", 0.0971, 0.3916, 0.2141], ["In", "8j", 0.174, 0.1749, 0.3451]], "relaxed_in": "r²SCAN", "starting_structure": "a calculated one from the Alexandria database"}, "values": {"unscreened_plasma_energy_of_free_electrons_eV": 5.99, "least_unscreened_plasma_energy_over_polarisations_eV": 5.63, "polarisation_of_plasmon_and_onset": "in the direction in which the crystal conducts best", "lowest_plasmon_eV": 11.11, "interband_onset_eV": null, "reflectance_percent": {"450 nm": 83, "550 nm": 82, "633 nm": 80, "650 nm": 80}, "permittivity_at_633_nm": {"ε1": -29, "ε2": 25}, "interband_ε2": {"0.5 eV": 177, "0.75 eV": 101, "1 eV": 61, "1.25 eV": 44, "1.5 eV": 34, "2 eV": 24, "3 eV": 7.1, "5 eV": 1.5}, "plasmonic_quality_−ε1/ε2_at_633_nm": 1.2, "colour_CIELAB": {"L*": 92, "a*": -1, "b*": -1, "C*": 1}, "sunlight_absorbed_by_an_opaque_piece_percent": 17, "daylight_through_a_10_nm_film_percent": 14, "width_of_hyperbolic_range_eV": 0.0, "absorption_of_a_small_sphere_in_water_um2_per_um3": {"400 to 700 nm": 6.5, "700 to 1350 nm": 1.9}, "mean_interband_ε2_from_800_to_2500_nm": 74}, "ground_state": {"method": "r²SCAN", "program": "dft", "energy_above_hull_meV_per_atom": 72, "magnetic_order": "none"}, "notes_on_the_results": {"notes": ["The free electrons' plasma energy is 5.99 eV (6.5 along b, 5.8 at 54° from c and 5.6 at 32° from a). The plasmon is given for light polarised in the direction in which the crystal conducts best. With the transitions between bands, the lowest plasmon lies at 11.11 eV, where that polarisation's ε₁ rises through zero and ε₂, with the free electrons' part, is 0.08.", "For light polarised in the direction in which the crystal conducts best, the ε₂ of the transitions between bands is already over 1 at 0.3 eV, the lowest energy that is looked at, so no onset is given. A clear window, in which it stays under 1 just above the plasmon, is looked for only where the plasmon lies under 5 eV.", "At 633 nm, depending on the polarisation, the reflectance runs from 76 to 83%, a contrast of 8 points by the unrounded values.", "The absorption of a small sphere of it in water has no strong, clear peak between 0.5 and 5 eV, but rises to 117 μm² per μm³ by 5 eV. The sphere's plasmon needs ε₁ near −3.5 and a small ε₂."]}, "run_times": {"this_property": ["r²SCAN single point with independent-particle optics (13 atoms, 240 k-points, 179 bands, k·p interpolation between the k-points): 99 s on 16 vCPUs (Intel Xeon)."]}}